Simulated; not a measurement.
{"formula": "C10H16N4O7Zn", "space_group": "P-1", "property": "band gap", "method": {"name": "HSE06, without phonons or spin–orbit coupling, but for the values that name the coupling", "program": "dft", "known_error": "In our tests on crystals other than halides to which it gave 4 to 6 eV, HSE06 missed 14 measured band gaps by 0.4 eV on average, nearly always too narrow, and 28 edges of absorption by as much, either way."}, "notes": ["Coordinates of k are in the reciprocal axes of the conventional cell."], "structure": {"cell": {"a": 8.165, "b": 9.607, "c": 10.623, "alpha": 67.41, "beta": 68.49, "gamma": 69.69}, "sites": [["N", "2i", 0.0161, 0.3023, 0.3939], ["N", "2i", 0.2028, 0.4412, 0.9222], ["N", "2i", 0.2777, 0.917, 0.5219], ["N", "2i", 0.2964, 0.4892, 0.3979], ["H", "2i", 0.0032, 0.2734, 0.4994], ["H", "2i", 0.0172, 0.1812, 0.0661], ["H", "2i", 0.0623, 0.2024, 0.3651], ["H", "2i", 0.1093, 0.649, 0.6242], ["H", "2i", 0.0972, 0.4296, 0.9008], ["H", "2i", 0.147, 0.945, 0.5847], ["H", "2i", 0.2309, 0.3812, 1.0168], ["H", "2i", 0.2269, 0.447, 0.5005], ["H", "2i", 0.2779, 0.8659, 0.4505], ["H", "2i", 0.2843, 0.6056, 0.3738], ["H", "2i", 0.3192, 0.065, 0.6806], ["H", "2i", 0.327, 1.0149, 0.4633], ["H", "2i", 0.3606, 0.8433, 0.5851], ["H", "2i", 0.4255, 0.5228, 0.8651], ["H", "2i", 0.4307, 0.4351, 0.3879], ["H", "2i", 0.4426, 0.7677, 0.0725], ["Zn", "2i", 0.1887, 0.4401, 0.285], ["C", "2i", 0.0486, 0.2802, 0.7804], ["C", "2i", 0.1245, 0.1048, 0.0095], ["C", "2i", 0.1566, 0.138, 0.864], ["C", "2i", 0.1943, 0.9403, 0.2413], ["C", "2i", 0.2283, 0.9721, 0.0845], ["C", "2i", 0.2933, 0.0372, 0.7939], ["C", "2i", 0.3168, 0.5247, 0.826], ["C", "2i", 0.3631, 0.8707, 0.0134], ["C", "2i", 0.396, 0.9025, 0.8677], ["C", "2i", 0.4622, 0.2039, 0.2119], ["O", "2i", 0.0677, 0.6239, 0.1526], ["O", "2i", 0.0745, 0.0399, 0.2979], ["O", "2i", 0.0763, 0.3028, 0.6515], ["O", "2i", 0.2892, 0.8184, 0.3065], ["O", "2i", 0.3087, 0.5995, 0.7029], ["O", "2i", 0.3728, 0.3305, 0.143], ["O", "2i", 0.4355, 0.1689, 0.3432]], "relaxed_in": "r²SCAN+rVV10", "starting_structure": "a measured one from the Crystallography Open Database"}, "values": {"band_gap_eV": 4.69, "gap_type": "indirect", "valence_top_at": "zone-boundary point k = (0.5, 0.5, 0)", "conduction_bottom_at": "Γ", "least_direct_gap_eV": 4.78, "least_direct_gap_at": "zone-boundary point k = (0.5, 0, 0)", "band_gap_with_spin_orbit_eV": 4.69}, "ground_state": {"method": "r²SCAN+rVV10", "program": "dft", "energy_above_hull_meV_per_atom": 89, "band_gap_eV": 3.65, "magnetic_order": "none"}, "notes_on_the_results": {"notes": ["Spin–orbit coupling doesn't change the gap in r²SCAN on this structure, and so is taken not to change HSE06's."]}, "run_times": {"this_property": ["HSE06 single point with band energies (76 atoms, 12 k-points, bands at 6 k-points): 41 s on 32 vCPUs (AMD EPYC).", "r²SCAN single point, 2 runs (76 atoms): 9 s (18 k-points) and 29 s (60 k-points) on 16 vCPUs (AMD EPYC).", "r²SCAN single point with band energies, 2 runs (76 atoms, 18 k-points): 20 s (bands at 30 k-points) and 32 s (bands at 69 k-points) on 16 vCPUs (AMD EPYC).", "r²SCAN+SOC single point with band energies (76 atoms, 18 k-points, with a search for the band edges over many further k-points): 36 s on 16 vCPUs (AMD EPYC).", "Together these used 55 vCPU-minutes.", "Of these, the runs added for a study of the band edges with spin–orbit coupling (methods run: r²SCAN, r²SCAN+SOC) used 34 vCPU-minutes.", "A calculation may also rest on runs that weren't added for it."]}}